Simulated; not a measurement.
{"title": "A matched pair for the selective deposition of HfO₂: HfCp(NMe₂)₃, with no inhibitor, on oxidised TiN and on SiO₂", "precursor": "HfCp(NMe₂)₃ [(cyclopentadienyl)tris(dimethylamido)hafnium]", "series": ["Selective deposition: HfCp(NMe₂)₃ [(cyclopentadienyl)tris(dimethylamido)hafnium], with no inhibitor, on two surfaces. The first is each member in turn, and the second is amorphous SiO₂ with 4.1 OH per nm²", "Selective deposition: each precursor, with no inhibitor, on two surfaces. The first is TiN(111), with a full layer of O in the places of the next N, and H on one O in three, and the second is amorphous SiO₂ with 4.1 OH per nm²"], "method": "Plane-wave PAW DFT, on periodic slabs. Learned potentials quenched any glass and proposed the poses and paths, and r²SCAN+rVV10 refined the lowest, so it gives the structures, bond lengths and charges. The other functionals' energies are single points on those structures, with hybrids only where the slab has a gap. A lower pose or path may exist, and only a few sorts of first reaction were searched.", "known_errors": "Such calculations failed our test of whether they predict a measured selectivity. A kinetic rule, which we fixed beforehand, turned their energies into a call of growth on one surface, on the other, or with no selectivity. It was right for 22 of 50 published cases (44%), where always saying “no selectivity” is right for 25. Of the 25 selective cases it got 6 and had 3 backwards, and it called 9 of the other 25 selective. Where all the functionals agreed it was right for 19 of 38. On 24 further cases it got 11, as does that same guess. This tests the slabs, the energies and that rule together, and says nothing of any one energy's accuracy. The simpler comparisons of rates that are given here weren't tested themselves, and neither they nor the methods' agreement should be read as a forecast of whether or where a film grows. Each surface is one small, ideal patch, which is taken to stay as it is. A rate is that of the most reactive site that was found, however scarce, so a face with few such sites can seem as reactive as one with many. Steps, grain boundaries, dirt, later reactions, the precursor's decomposition in the gas and the growth of nuclei are left out, so a ratio of first steps' rates isn't a film's selectivity. This method's transition states missed our check against measurements: r²SCAN+rVV10 put 18 of 19, mostly of small molecules on silicon and metals, lower against the gas than experiments do, and was off by 0.38 eV on average (76% of their mean size, or 3.7 decades in a rate at 250 °C), and rev-vdW-DF2 by 0.30 eV (59%). A second check judged r²SCAN+rVV10's mean errors by pass marks that we fixed beforehand. Its measurements are mostly of small molecules, and its desorptions mostly of weakly bound ones, near 200 K. The 55 free-energy barriers to desorption from metals were 22% off, mostly too high, which passes, but is no better than guessing one value for all (rev-vdW-DF2 was 30% off, mostly too low, and misses). Without Au and Ag r²SCAN+rVV10's error is 32%, which would miss. The 31 on bare oxides and graphite were 18% off, which passes (rev-vdW-DF2 was 29% off, and misses). The 20 prefactors of desorption were 1.5 decades off, mostly too high, which only just passes, but is no better than guessing one value for all. The 16 free-energy barriers to a first reaction on metals were 26% off, mostly too low, which misses (rev-vdW-DF2 was 26% off, mostly too low, and misses). The 14 free-energy barriers to a layer's decomposition on metals were 51% off, mostly too high, which misses, and is no better than guessing one value for all (rev-vdW-DF2 was 50% off, and misses). The worst was four times too high, in a perfect layer that left its fragments no free site, and 3 more layers gave no value. The 10 chances that a precursor reacts at a collision were 4.2 decades off, too high in 8, which misses, and is no better than guessing one value for all (rev-vdW-DF2 was 4.0 decades off, too high in 8, and misses). About half of those references are our estimates from the dose that saturates a face, whereas the calculation is for its best site. The 12 chances that H₂ or CH₄ reacts at a collision with a metal were 1.6 decades off, too high in 12, which passes (rev-vdW-DF2 was 1.0 decades off, too high in 10, and passes). The 43 full layers' densities were 27% off, which misses. On metals the outcome was right for 42 of 43 molecules that react on heating, and 18 of 27 that leave whole, which misses. Another 5 of its slowest cases hadn't ended. No rate was checked for a precursor of Mo, Ru or Hf, on a native oxide, or for any precursor on a layer. Our oxidised TiN ends in a closed, ordered layer, in which each O is bonded to three Ti, with no terminal OH or open Ti. In r²SCAN+rVV10 at 250 °C, eight inhibitors reacted 3 to 26 decades more slowly on it than on our amorphous TiO₂, so a real, disordered oxide on TiN may be far more reactive. The SiO₂ slab isn't in its lowest form. The values here count from the slab as it was prepared, unless they say otherwise.", "definitions": "Energies are electronic ones, in eV, with no zero-point term. A binding energy, a top and a reaction energy count from the surface and the molecule apart, and are negative where they lie lower. A reaction's top is its highest saddle, or what stands in for one, and its products may lie higher still. Its barrier is that top above the whole molecule's bound state, as it's given. No barrier was searched between that state and the gas or a path's start, so the desorption barrier is taken as the binding's size. A reaction's values are those of the site where its path was followed, and its product may lie lower at another. A table of the fastest reaction's rates takes each method's own fastest at each temperature. A star marks what is bound to the surface, and ·H a molecule or ligand that has taken up a hydrogen.", "rates": {"about": "Rates are by transition-state theory, from each named method's energies on r²SCAN+rVV10's structures, with a value for each temperature. The spread is the range of the methods' logarithms. rev-vdW-DF2 and optB88-vdW are close kin, so their agreement shows little. Gases are ideal, with their translation, rigid rotation, symmetry number and spin. Calculated vibrations are r²SCAN+rVV10's harmonic ones, of the whole molecule and of the surface's light atoms that it engages. A small imaginary one counts as real, and any under 50 cm⁻¹ is raised to that. Estimated vibrations come from a rule of ours, which turns a gas's rigid motions into soft vibrations and is fitted to calculated ones, so their prefactors are only typical ones. On 919 calculated states, most of them outside that fit, it misses the free energy's thermal part by 12% on average (about 13-fold in a rate at 280 °C), and by far more with bulky ligands, so it's shifted to match a like calculated state where there is one. Every site is taken to cover 0.2 nm², to match the calculated one, to ignore its neighbours and to trap each molecule that strikes it while it's empty. Desorption follows from that by detailed balance. “At once” marks a constant over kT/h, about 10¹³ s⁻¹, where this theory fails and no spread is given. A reaction's rate is how fast an unreacted site is converted for good, if that were its only reaction. A product can fall back until its by-product leaves, or until a further step uses it up, which is assumed to take a second. Only the time that a site spends unreacted is counted, so a rate can exceed that step's. A reaction with no barrier, whose product lies below the bound molecule, is taken straight from the gas, with no wait as that molecule, so its rate is an upper limit. The rate includes the wait for a molecule, so it can't exceed the collisions, and methods that all reach that limit may still differ on the barrier. Tunnelling, other conformers and a weakly bound molecule's free gliding are left out, so the spread isn't the whole error. These are single steps on an ideal face, and not rates of growth.", "celsius": [150, 250, 350], "pressures_Pa": {"precursor": 10}}, "surfaces": {"oxidised TiN": {"is": "TiN(111), with a full layer of O in the places of the next N, and H on one O in three", "note": "The full, ordered layer is an idealised ending.", "work_function_eV": {"r²SCAN+rVV10": 3.53}}, "SiO₂": {"is": "amorphous SiO₂ with 4.1 OH per nm²", "note": "This is one patch of 1.5 nm² of one glass, whose sites differ from each other and from other patches'. It has strained small rings, and hollows about 5 Å deep.", "slab's_band_edges_from_the_vacuum_eV": {"r²SCAN+rVV10": {"highest_filled": -8.15, "lowest_empty": -1.93}, "HSE06-D3(BJ)": {"highest_filled": -9.09, "lowest_empty": -1.75}}}}, "precursor_on_the_clean_surfaces": {"oxidised TiN": {"cell": "0.93 nm², 112 atoms before the gas, 3×3 k-points and 540 eV", "doubts": ["Some of these results are doubtful; see the notes after them."], "whole_molecule": {"held_by": "2 hydrogen bonds between its N and the face's H", "shortest_distances_Å": {"its N to the face's H": 1.57}, "its_most_stretched_bond": "Hf–N, by 5%", "bader_charge_of_the_bound_molecule_e": 0.18, "binding_energy_eV": {"r²SCAN+rVV10": -1.51, "rev-vdW-DF2": -1.27, "optB88-vdW": -1.61, "spread": "0.34 eV (23%)"}, "vibrations": "calculated", "desorption": {"log10_prefactor_per_second_at_250_C": 21.3, "log10_rate_constant_per_second": {"r²SCAN+rVV10": [4.1, 7.4, 9.7], "rev-vdW-DF2": [7.0, 9.7, 11.6], "optB88-vdW": [2.9, 6.4, 8.8], "spread": [4.1, 3.3, 2.8]}}}, "fastest_reaction_by_r²SCAN+rVV10_at_250_C": {"equation": "O–H* + HfCp(NMe₂)₃ → O–Hf(C₅H₅)(NMe₂)₂* + HNMe₂, with further changes of bonds", "doubts": ["Some of these results are doubtful; see the notes after them."], "sort": "exchange of its NMe₂ with the face's O–H", "reaction_energy_with_the_by_product_in_the_gas_eV": {"r²SCAN+rVV10": -3.31, "rev-vdW-DF2": -3.06, "optB88-vdW": -3.39, "spread": "0.33 eV (10%)"}, "desorption_barrier_of_the_by_product_eV": "The products lie under 0.1 eV higher apart than where the path ended, which may be a strained state.", "vibrations": "calculated", "notes_on_the_results": {"doubts": ["No barrier was found on the path to its product, so its rate is an upper limit.", "Bonds other than its own changed too, and the energies include that.", "On its path the molecule comes near its periodic image, so the values include that contact."]}}, "log10_rate_of_the_fastest_reaction_per_site_per_second": {"r²SCAN+rVV10": [4.1, 4.1, 4.0], "rev-vdW-DF2": [4.1, 4.1, 4.0], "optB88-vdW": [4.1, 4.1, 4.0], "spread": [0.0, 0.0, 0.0]}, "notes_on_the_results": {"doubts": ["The bound molecule comes within 2.4 Å of its periodic image, so its energy includes that contact."]}}, "SiO₂": {"cell": "1.45 nm², 101 atoms before the gas, 1×1 k-points and 540 eV", "doubts": ["Some of these results are doubtful; see the notes after them."], "whole_molecule": {"held_by": "1 hydrogen bond between its N and the face's H", "shortest_distances_Å": {"its N to the face's H": 1.6}, "its_most_stretched_bond": "Hf–N, by 5%", "bader_charge_of_the_bound_molecule_e": 0.15, "binding_energy_eV": {"r²SCAN+rVV10": -1.3, "rev-vdW-DF2": -1.15, "optB88-vdW": -1.51, "HSE06-D3(BJ)": -1.37, "ωB97M-V": -1.32, "spread": "0.36 eV (28%)"}, "vibrations": "calculated", "desorption": {"log10_prefactor_per_second_at_250_C": 20.6, "log10_rate_constant_per_second": {"r²SCAN+rVV10": [6.2, 9.0, 10.9], "rev-vdW-DF2": [8.0, 10.4, 12.0], "optB88-vdW": [3.7, 6.9, 9.1], "HSE06-D3(BJ)": [5.4, 8.3, 10.3], "ωB97M-V": [6.0, 8.8, 10.7], "spread": [4.3, 3.5, 2.9]}}}, "fastest_reaction_by_r²SCAN+rVV10_at_250_C": {"equation": "O–H* + HfCp(NMe₂)₃ → O–Hf(C₅H₅)(NMe₂)₂* + HNMe₂", "sort": "exchange of its NMe₂ with the face's O–H", "lengths_at_its_top_Å": {"O–H, parting": 1.85, "H–N, forming": 1.02, "Hf–O, forming": 2.92}, "barrier_eV": "Its top lies below the bound state that is given.", "reaction_energy_with_the_by_product_in_the_gas_eV": {"r²SCAN+rVV10": -1.74, "rev-vdW-DF2": -1.66, "optB88-vdW": -1.95, "HSE06-D3(BJ)": -1.9, "ωB97M-V": -1.85, "spread": "0.29 eV (17%)"}, "desorption_barrier_of_the_by_product_eV": {"r²SCAN+rVV10": 0.58, "rev-vdW-DF2": 0.46, "optB88-vdW": 0.57, "HSE06-D3(BJ)": 0.44, "ωB97M-V": 0.62, "spread": "0.18 eV (31%)"}, "vibrations": "calculated"}, "log10_rate_of_the_fastest_reaction_per_site_per_second": {"r²SCAN+rVV10": [4.1, 4.1, 4.0], "rev-vdW-DF2": [4.1, 4.1, 4.0], "optB88-vdW": [4.1, 4.1, 4.0], "HSE06-D3(BJ)": [4.1, 4.1, 4.0], "ωB97M-V": [4.1, 4.1, 4.0], "spread": [0.0, 0.0, 0.0]}, "other_reactions": [{"equation": "O–H* + HfCp(NMe₂)₃ → O–Hf(NMe₂)₃* + CpH", "doubts": ["Some of these results are doubtful; see the notes after them."], "r²SCAN+rVV10": {"reaction_energy_with_the_by_product_in_the_gas_eV": -0.67}, "notes_on_the_results": {"doubts": ["Another proposed path, which might be lower, came to nothing in DFT."]}}], "notes_on_the_results": {"doubts": ["One of its paths starts from a minimum at about -1.8 eV in r²SCAN+rVV10, which lies below the bound molecule but wasn't counted as whole. A molecule that settles there is held more firmly, and may face higher barriers, than is given."]}}}, "comparison": {"about": "These are calculated steps on ideal slabs, and no forecast of whether or where a film grows, even where the methods agree. A rule that we built on such steps called 22 of 50 published cases of selective deposition rightly (44%), where always saying “no selectivity” gets 25. What follows comes from the same states as the rates above. The precursor's uptake is how often an empty site gains it for at least a second. Where the bound molecule stays that long, every collision is assumed to count, less any that a calculated saddle before that state turns back. Otherwise it's the collisions times the chance of its likeliest reaction that leaves its central atom there. It has a range where a product can fall back or carry that atom off, or where the whole molecule, if it ignored its neighbours, would fill most sites but leaves within a second, as the further step that uses that state up takes a second or no time. Where r²SCAN+rVV10 has a by-product leave within that second, its calculated exit is the further step, and gives no range.", "log10_of_the_precursor's_uptake_on_oxidised TiN_over_that_on_SiO₂": {"r²SCAN+rVV10": [0.0, 0.0, 0.0], "rev-vdW-DF2": [0.0, 0.0, 0.0], "optB88-vdW": [0.0, 0.0, 0.0], "spread": [0.0, 0.0, 0.0]}, "at_250_C": "By r²SCAN+rVV10, on oxidised TiN the precursor is taken up by reacting (O–H* + HfCp(NMe₂)₃ → O–Hf(C₅H₅)(NMe₂)₂* + HNMe₂, with further changes of bonds), at about 10^4 s⁻¹. On oxidised TiN DFT didn't search for a barrier on the way to that path's start, so the rate may be too high. On SiO₂ the precursor is taken up by reacting (O–H* + HfCp(NMe₂)₃ → O–Hf(C₅H₅)(NMe₂)₂* + HNMe₂), at about 10^4 s⁻¹. Its calculated uptake is within tenfold on the two by all 3 methods. It's over 1 s⁻¹ on both by all 3 methods."}, "run_times": {"about": "Measured hours of all the calculations that this pair draws on, most of which other records share. A card is a GPU.", "programs": ["dft", "dft", "PET-MAD-S 1.6.0", "dft-python", "simple-dftd3 1.7"], "r²SCAN+rVV10": {"core_hours": 607.94, "card_hours": 0.39}, "rev-vdW-DF2": {"core_hours": 14.42}, "optB88-vdW": {"core_hours": 16.14}, "HSE06-D3(BJ)": {"core_hours": 2.48, "card_hours": 0.08}, "ωB97M-V": {"core_hours": 16.42, "card_hours": 0.17}, "searches, and other runs": {"core_hours": 170.11, "card_hours": 0.08}}}